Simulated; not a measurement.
{"formula": "Ag2Al2SnS6", "space_group": "C2/m", "property": "Bader charges", "method": {"name": "r²SCAN, with Bader's analysis of the density", "program": "our DFT code", "known_error": "In our tests on over 100 crystals, our DFT code's and VASP's mean charges of an element differed by 0.01 e in the median, and by about 0.3 e at most, in perchlorates, where our DFT code's match a calculation with all the electrons."}, "notes": ["Sites are numbered by element in the order of the structure's list, and are given only where an element's atoms differ by 0.05 e or more.", "A Bader charge is not an oxidation state: in a salt it's usually smaller, and in an alloy it also counts how the atoms share the space.", "Our own script averages the atoms' charges, and gives any maximum of the density on a bond between two like atoms of a non-metal or metalloid to those atoms.", "The values leave out spin–orbit coupling.", "The remaining notes are on the crystal's structure and ground state.", "r²SCAN puts Cu's and Ag's filled d levels too high, so such a compound's gap is typically 0.6 to 1.1 eV too narrow, and can close."], "structure": {"cell": {"a": 6.224, "b": 10.714, "c": 7.359, "beta": 98.78}, "sites": [["Ag", "4g", 0, 0.1765, 0], ["Al", "4h", 0, 0.3422, 0.5], ["Sn", "2c", 0, 0, 0.5], ["S", "4i", 0.3753, 0, 0.6885], ["S", "8j", 0.1399, 0.1767, 0.3166]], "relaxed_in": "r²SCAN", "starting_structure": "a calculated one from the Alexandria database"}, "values": {"mean_charges_e": {"Ag": 0.41, "Al": 2.36, "Sn": 1.73, "S": -1.21}, "charges_of_unlike_sites_e": {"S1": -1.28, "S2": -1.18}, "mean_basin_volumes_Å3": {"Ag": 27.9, "Al": 4.7, "Sn": 14.1, "S": 27.2}}, "ground_state": {"method": "r²SCAN", "program": "our DFT code", "energy_above_hull_meV_per_atom": 69, "magnetic_order": "none"}, "run_times": {"this_property": ["Our DFT code, r²SCAN single point with Bader charges (11 atoms, 180 k-points): 17 s on 4 vCPUs (AMD EPYC)."]}}